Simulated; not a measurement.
{"formula": "CsLaTiS4", "space_group": "P2_1/m", "property": "spin–orbit splittings at the band edges", "method": {"name": "r²SCAN with spin–orbit coupling", "program": "dft", "known_error": "In our tests on 11 semiconductors with no atom heavier than tellurium, r²SCAN's split-off energies were typically 5% under the measured ones (in Carrier and Wei, arXiv:cond-mat/0403409), while its gaps are usually too narrow, and its spin splittings have had only one test against measurement (Sakano et al., arXiv:1205.3005)."}, "notes": ["The bands, and so the gap, were made self-consistent with spin–orbit coupling, with no atom moved.", "The crystal has an inversion, which with time reversal keeps every level twofold, so no band's spins are split.", "Coordinates of k are in the reciprocal axes of the conventional cell.", "The remaining notes are on the crystal's structure and ground state.", "The gap in r²SCAN+rVV10 is typically 20 to 30% too narrow, by our tests."], "values": {"r²SCAN_gap_without_the_coupling_eV": 2.56, "r²SCAN_gap_with_the_coupling_eV": 2.56, "valence_top_at": "near k = (0.33, 0, 0.25)", "conduction_bottom_at": "near k = (0.25, 0, −0.04)", "valence_spin_splitting_meV": 0, "valence_spin_splitting_coefficient_α_eV_Å": 0, "conduction_spin_splitting_meV": 0, "conduction_spin_splitting_coefficient_α_eV_Å": 0}, "structure": {"cell": {"a": 6.813, "b": 6.76, "c": 9.457, "beta": 108.88}, "sites": [["Cs", "2e", 0.2232, 0.25, 0.4372], ["La", "2e", 0.2716, 0.25, 0.9521], ["Ti", "2e", 0.7121, 0.25, 0.8255], ["S", "2e", 0.915, 0.25, 0.0637], ["S", "2e", 0.9146, 0.25, 0.6803], ["S", "4f", 0.5107, 0.0058, 0.2064]], "relaxed_in": "r²SCAN+rVV10", "starting_structure": "a calculated one from the Alexandria database"}, "ground_state": {"method": "r²SCAN+rVV10", "program": "dft", "energy_above_hull_meV_per_atom": 9, "magnetic_order": "none"}, "notes_on_the_results": {"notes": ["Without the coupling, neither edge is a threefold level that lies clear of the other bands, so no split-off energy is given."]}, "run_times": {"this_property": ["r²SCAN single point, 2 runs (14 atoms): 20 s (24 k-points) and 34 s (96 k-points) on 4 vCPUs (Intel Xeon).", "r²SCAN single point with band energies, 2 runs (14 atoms, 24 k-points): 7 s (bands at 86 k-points) and 13 s (bands at 53 k-points) on 16 vCPUs.", "r²SCAN single point with band energies (14 atoms, 24 k-points, bands at 20 k-points): 23 s on 4 vCPUs (Intel Xeon).", "r²SCAN+SOC single point with band energies (14 atoms, 24 k-points, with a search for the band edges over many further k-points): 28 s on 16 vCPUs (Intel Xeon).", "Together these used 18 vCPU-minutes."]}}